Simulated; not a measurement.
{"material": "amorphous Al₂O₃", "defect": "Mo in place of Al", "method": "These results are calculated by density functional theory, in the hybrid HSE06 unless a key names another functional. The film is modelled by 6 periodic cells, with no surface, which were chosen from 8 for a low energy and a wide gap. First the learned potential PET-MAD-S 1.6 quenched them from the melt at about 60 K/ps, with springs to keep hot anions from pairing. r²SCAN then aged each by keeping whichever of over 100 local disturbances lowered it, and r²SCAN+rVV10 relaxed it to zero stress. Plain r²SCAN then relaxed its atoms once more. Each site is a random Al atom of a cell. The film only relaxes about the defect, and isn't melted or annealed with it, so an impurity that was there during growth may be bonded otherwise. Our plane-wave PAW DFT code relaxed each charge at fixed volume and spin, first in r²SCAN (500 eV) from distorted starts and from the neighbouring charges' structures, and then in HSE06 (450 eV) from the best of those, at the k-point (¼, ¼, ¼), with Γ too for the band edges. Spin–orbit coupling and zero-point motion are left out. Charged cells have Kumagai and Oba's correction, and vertical levels that of Gake et al., both in our own code, with the film's dielectric constants from perturbation theory in r²SCAN, at Γ in one to three of its cells.", "known_error": "In our tests, mostly on vacancies, H and main-group guests in oxides and nitrides, a site's thermodynamic level in HSE06 moved by 0.05 eV in VASP at the same structures (root mean square), by 0.2 in a cell four times as large, and by 0.2 with 60% more starts, which moved a mean of six sites by 0.1. Most hardly moved, and a few by 1 eV or more. Those starts moved HSE06's vertical levels by 0.4 eV, and formation energies in both HSE06 and r²SCAN by 0.2, apart from two sites in Si₃N₄. Where we compared them, HSE06's gaps of such cells lay from about 1.5 eV under measured ones (SiO₂ and AlN) to about 1 over (Nb₂O₅), so whether a level near an edge is in a real film's gap isn't settled.", "check_against_measurements": "In HSE06, eleven vertical levels in amorphous oxides were 0.9 eV from measured absorption, photoemission and detrapping energies (root mean square), which misses our bar of 0.6, though an absorption also has the attraction that these leave out. The error in a change was 1.2 eV, against 2.1 for predicting none. HSE06's thermodynamic levels in two silicate glasses failed against redox potentials in melts: under 80% of pairs were in order, and changes were worse than predicting none. A melt compensates each charge and these cells don't, and the errors follow the defect's charge, by about 1 eV for each unit.", "definitions": "A level is the Fermi level at which two relaxed charges are equal in energy, whatever barrier lies between them. A vertical level keeps the atoms of its first charge, and has no attraction between electron and hole. Each method's edges are its own highest filled and lowest empty levels of the same cell with nothing added. They can be tail states, and they and the film's own traps can lie on the miscoordinated atoms that a fast quench leaves. U is the level at which a charge gains an electron less that at which it loses one. It is given only at sites where every carrier is on or beside the defect, and the spin on the Mo changes in both steps with no bond between anions made or broken, so its mean needn't be the difference of the mean levels. A carrier counts as spread if under about half of it lies in a sphere of 15 atoms' volume. So small a cell can't hold a shallow, hydrogen-like state. A state with no unpaired electron is spin-restricted. Each method has its own state of each charge, which is the lowest that it found, except that one with a spread carrier has to be 0.7 eV lower to count, and one with a carrier trapped elsewhere 0.5 eV. Charges that weren't tried can be lower, as the film itself can trap further carriers. A bond is any contact within 0.45 Å of the covalent radii's sum that no third atom bridges at over 80°. Formation energies have the Fermi level at the method's own valence edge, and exchange atoms with bcc Mo and fcc Al. They leave out what the glass itself gained, where undoing the defect shows a gain. If the Mo held all the change, its formal valence would be the charge plus 3. An atom's spin or share is that in its Voronoi cell.", "charges_tried": ["+3", "+2", "+1", "0", "−1"], "site": "6 of 6", "place_angstrom": [2.92, 0.42, 2.65], "bonds_of_the_Al_that_was_there_in_r2scan": "O at 1.74, O at 1.80, O at 1.81, O at 1.81 Å", "the_host_cells_atoms_by_number_of_bonds_in_r2scan": {"Al": {"4": 23, "5": 18, "6": 3}, "O": {"2": 2, "3": 60, "4": 4}}, "structure_before_relaxing_made_from_the_r2scan_host": {"lattice_angstrom": [[10.379, -0.126, -0.168], [-0.122, 10.994, 0.298], [-0.164, 0.294, 10.325]], "positions_angstrom": {"Al1": [9.37, 5.5, 9.98], "Al2": [4.65, 4.14, 8.92], "Al3": [6.24, 9.67, 0.53], "Al4": [5.31, 1.0, 8.33], "Al5": [2.15, 4.43, 6.67], "Al6": [9.16, 10.41, 7.39], "Al7": [10.15, 7.38, 1.06], "Al8": [6.72, 7.25, 6.27], "Al9": [5.57, 5.66, 3.26], "Al10": [0.75, 8.6, 6.04], "Al11": [1.83, 10.7, 7.97], "Al12": [3.55, 9.36, 9.43], "Al13": [1.16, 7.33, 8.89], "Al14": [2.05, 1.73, 5.33], "Al15": [7.47, 1.43, 6.8], "Al16": [10.28, 11.08, 3.56], "Al17": [8.65, 8.2, 3.78], "Al18": [3.04, 5.98, 4.01], "Al19": [3.95, 3.55, 1.84], "Al20": [4.0, 6.62, 7.93], "Al21": [7.67, 2.97, 0.29], "Al22": [0.22, 1.63, 0.87], "Al23": [8.01, 4.48, 5.14], "Al24": [8.55, 0.62, 9.44], "Al25": [1.61, 8.7, 3.57], "Al26": [1.1, 4.72, 2.21], "Al27": [7.91, 8.29, 9.04], "Al28": [9.87, 2.8, 3.22], "Al29": [7.86, 5.78, 2.03], "Al30": [0.35, 6.05, 4.68], "Al31": [4.38, 8.55, 2.34], "Al32": [7.7, 0.39, 2.15], "Al33": [0.78, 10.07, 10.88], "Al34": [10.03, 5.36, 7.37], "Al35": [4.69, 3.72, 5.64], "Al36": [6.99, 10.04, 4.84], "Al37": [2.98, 2.4, 10.17], "Al38": [3.97, 9.02, 6.15], "Al39": [5.11, 0.81, 4.88], "Al40": [5.52, 6.89, 0.17], "Al41": [7.06, 4.31, 7.69], "Al42": [6.58, 2.65, 3.2], "Al43": [0.52, 2.28, 8.1], "O44": [4.55, 5.19, 4.71], "O45": [7.18, 8.22, 4.81], "O46": [6.41, 8.48, 9.95], "O47": [0.77, 9.97, 4.61], "O48": [6.97, 5.53, 6.29], "O49": [1.69, 1.3, 7.05], "O50": [0.57, 3.09, 1.83], "O51": [8.92, 2.34, 10.09], "O52": [8.6, 4.95, 8.4], "O53": [5.81, 9.51, 2.21], "O54": [10.44, 4.52, 3.46], "O55": [5.61, 1.06, 6.58], "O56": [8.2, 3.13, 3.87], "O57": [7.76, 3.13, 6.46], "O58": [5.17, 9.98, 5.28], "O59": [2.89, 7.78, 8.69], "O60": [2.81, 4.63, 2.67], "O61": [3.76, 3.77, 0.11], "O62": [8.71, 7.18, 10.12], "O63": [7.9, 10.87, 6.22], "O64": [0.64, 3.85, 7.33], "O65": [8.39, 4.48, 0.94], "O66": [7.63, 10.67, 0.83], "O67": [3.2, 5.08, 7.87], "O68": [5.5, 3.97, 2.48], "O69": [1.29, 2.3, 9.73], "O70": [0.74, 8.18, -0.24], "O71": [4.92, 7.58, 6.72], "O72": [1.93, 5.6, 5.42], "O73": [5.42, 2.56, 4.56], "O74": [4.33, 7.06, 3.25], "O75": [9.32, 1.2, 2.35], "O76": [6.41, 3.8, 9.38], "O77": [3.05, 9.62, 2.83], "O78": [6.94, 1.99, 1.59], "O79": [3.31, 0.85, 4.36], "O80": [7.06, 1.18, 8.53], "O81": [4.19, 8.06, 0.6], "O82": [9.46, 1.14, 7.66], "O83": [2.98, 3.16, 5.77], "O84": [8.5, 10.0, 3.59], "O85": [2.47, 8.45, 5.41], "O86": [6.21, 6.28, 1.62], "O87": [0.34, 5.85, 1.19], "O88": [2.14, 10.47, 9.74], "O89": [10.05, 7.63, 4.68], "O90": [1.61, 6.89, 3.4], "O91": [10.93, 8.78, 1.91], "O92": [3.58, 1.74, 1.61], "O93": [5.32, 3.91, 7.24], "O94": [10.02, 11.2, 10.48], "O95": [4.12, 2.17, 8.88], "O96": [3.39, 10.0, 7.56], "O97": [0.5, 5.73, 9.14], "O98": [4.87, 10.58, 9.69], "O99": [1.16, 11.48, 2.37], "O100": [6.63, 0.63, 3.67], "O101": [5.1, 6.08, 9.18], "O102": [7.79, 7.94, 7.4], "O103": [0.53, 7.24, 7.24], "O104": [0.4, 9.88, 7.29], "O105": [7.31, 5.49, 3.72], "O106": [0.53, 1.77, 4.43], "O107": [8.49, 9.93, 8.92], "O108": [8.81, 7.24, 2.33], "O109": [9.52, 5.26, 5.68], "Mo110": [2.92, 0.42, 2.65]}}, "gap_in_hse06_ev": 5.28, "gap_in_r2scan_ev": 4.16, "levels": [{"charges": "+3/+2", "above_valence_edge_in_hse06_ev": 0.94, "below_conduction_edge_in_hse06_ev": 4.33, "above_valence_edge_in_r2scan_ev": 0.32}, {"charges": "+2/+1", "above_valence_edge_in_hse06_ev": 2.49, "below_conduction_edge_in_hse06_ev": 2.79, "above_valence_edge_in_r2scan_ev": 1.85}, {"charges": "+1/0", "above_valence_edge_in_hse06_ev": 2.76, "below_conduction_edge_in_hse06_ev": 2.51, "above_valence_edge_in_r2scan_ev": 2.12}, {"charges": "0/−1", "above_valence_edge_in_hse06_ev": 4.2, "below_conduction_edge_in_hse06_ev": 1.07, "above_valence_edge_in_r2scan_ev": 3.33}], "vertical_levels": [{"from_charge": "+3", "to_charge": "+2", "above_valence_edge_in_hse06_ev": 2.08, "below_conduction_edge_in_hse06_ev": 3.19}, {"from_charge": "+2", "to_charge": "+3", "above_valence_edge_in_hse06_ev": -0.08, "below_conduction_edge_in_hse06_ev": 5.35, "notes_on_hse06": ["Here it lies within the valence band."]}, {"from_charge": "+2", "to_charge": "+1", "above_valence_edge_in_hse06_ev": 3.87, "below_conduction_edge_in_hse06_ev": 1.4}, {"from_charge": "+1", "to_charge": "+2", "above_valence_edge_in_hse06_ev": 0.1, "below_conduction_edge_in_hse06_ev": 5.18}, {"from_charge": "+1", "to_charge": "0", "above_valence_edge_in_hse06_ev": 4.01, "below_conduction_edge_in_hse06_ev": 1.27}, {"from_charge": "0", "to_charge": "+1", "above_valence_edge_in_hse06_ev": 1.54, "below_conduction_edge_in_hse06_ev": 3.73}, {"from_charge": "−1", "to_charge": "0", "above_valence_edge_in_hse06_ev": 2.13, "below_conduction_edge_in_hse06_ev": 3.15}], "u_by_charge_in_hse06_ev": {"+2": 1.55, "+1": 0.27, "0": 1.44}, "gained_by_the_glass_itself_in_r2scan_ev": 0.05, "states_in_hse06": [{"charge": "+3", "unpaired_electrons": 0, "lowest_of_the_charges_tried_at_fermi_levels": "below 0.94 eV", "formation_energy_in_r2scan_ev": 0.52, "correction_included_in_hse06_ev": 1.8, "bonds_of_the_added_Mo": "O at 1.79, O at 1.80, O at 1.96, O at 1.99, O at 2.01, O at 2.04 Å", "unpaired_electrons_tried_in_either_method": [0, 2], "starts": {"HSE06": 1, "r²SCAN": 22}, "largest_force_ev_per_angstrom": 0.026, "relaxed_positions_of_atoms_that_moved_over_0.15_angstrom": {"Al2": [4.55, 3.9, 8.85], "Al3": [6.17, 9.82, 0.48], "Al4": [5.26, 0.84, 8.17], "Al5": [2.14, 4.63, 6.51], "Al6": [9.01, 9.83, 7.41], "Al7": [10.67, 7.13, 1.44], "Al8": [6.86, 7.27, 6.49], "Al9": [5.6, 5.82, 3.21], "Al10": [0.96, 8.2, 6.32], "Al11": [1.75, 10.62, 7.74], "Al12": [3.39, 9.36, 9.44], "Al13": [1.37, 6.92, 9.06], "Al14": [2.33, 1.83, 5.34], "Al15": [7.61, 1.28, 6.82], "Al16": [9.76, 10.39, 2.38], "Al17": [8.79, 8.03, 3.96], "Al18": [3.03, 6.08, 3.79], "Al20": [4.13, 6.59, 8.04], "Al22": [0.16, 1.89, 0.38], "Al25": [1.64, 8.83, 3.81], "Al26": [1.15, 4.42, 2.17], "Al27": [8.05, 8.2, 9.38], "Al28": [9.97, 2.5, 3.18], "Al29": [8.0, 5.82, 1.92], "Al30": [0.19, 5.97, 4.43], "Al31": [4.37, 8.73, 2.34], "Al32": [7.47, 0.55, 2.18], "Al33": [0.3, 9.8, 10.42], "Al35": [4.77, 3.84, 5.53], "Al36": [7.07, 9.92, 4.83], "Al37": [2.81, 2.07, 9.91], "Al39": [5.34, 0.85, 4.81], "Al40": [5.57, 7.01, 0.28], "Al42": [6.73, 3.23, 3.15], "Al43": [0.41, 2.23, 7.74], "O44": [4.51, 5.29, 4.58], "O45": [7.37, 8.09, 5.0], "O47": [0.9, 10.48, 3.56], "O49": [1.57, 1.23, 6.8], "O50": [0.61, 2.85, 1.7], "O51": [8.76, 2.36, 9.94], "O53": [5.7, 9.79, 2.15], "O54": [10.66, 4.22, 3.5], "O55": [5.74, 1.12, 6.5], "O56": [8.41, 3.01, 3.96], "O57": [7.84, 3.08, 6.58], "O58": [5.31, 9.9, 5.31], "O60": [2.81, 4.8, 2.47], "O61": [3.7, 3.32, 0.11], "O62": [8.63, 7.04, 10.55], "O63": [7.96, 10.66, 6.27], "O64": [0.61, 3.85, 7.06], "O68": [5.48, 4.27, 2.23], "O69": [1.15, 2.32, 9.36], "O70": [0.96, 7.76, -0.05], "O71": [5.05, 7.61, 6.86], "O72": [1.87, 5.82, 5.19], "O73": [5.6, 2.71, 4.47], "O74": [4.33, 7.21, 3.21], "O75": [9.24, 1.02, 2.43], "O76": [6.3, 3.62, 9.29], "O77": [3.07, 9.77, 3.01], "O78": [6.86, 2.15, 1.7], "O79": [3.5, 0.68, 4.62], "O80": [7.04, 0.76, 8.48], "O82": [9.42, 0.97, 7.71], "O83": [3.06, 3.33, 5.75], "O84": [8.43, 9.65, 3.41], "O85": [2.47, 8.63, 5.46], "O86": [6.43, 6.63, 1.77], "O87": [0.33, 5.56, 1.25], "O88": [1.8, 10.33, 9.5], "O89": [10.43, 7.93, 4.67], "O90": [1.6, 7.18, 3.03], "O91": [10.34, 8.86, 1.62], "O92": [3.62, 2.09, 2.62], "O93": [5.27, 4.06, 7.19], "O94": [10.04, 11.31, 10.88], "O95": [4.01, 2.04, 8.62], "O97": [0.46, 5.42, 9.22], "O98": [4.69, 10.61, 9.7], "O99": [2.37, 11.71, 1.34], "O100": [6.76, 0.5, 3.77], "O101": [5.1, 6.09, 9.39], "O102": [8.01, 8.15, 7.6], "O103": [0.64, 6.92, 7.41], "O104": [0.37, 9.66, 7.15], "O105": [7.24, 5.11, 3.64], "O106": [1.31, 1.8, 3.91], "O107": [9.07, 9.7, 9.25], "O108": [9.26, 6.67, 2.9], "O109": [9.49, 5.4, 5.6], "Mo110": [2.58, 0.64, 2.82]}}, {"charge": "+2", "unpaired_electrons": 1, "carriers": "on or beside the defect", "lowest_of_the_charges_tried_at_fermi_levels": "above 0.94 eV and below 2.49 eV", "formation_energy_in_r2scan_ev": 0.84, "correction_included_in_hse06_ev": 0.71, "bonds_of_the_added_Mo": "O at 1.83, O at 1.85, O at 2.02, O at 2.05, O at 2.08, O at 2.16 Å", "atoms_with_most_spin": [{"atom": "Mo110", "spin": 0.79}], "other_minima": [{"uncorrected_energy_over_this_in_hse06_ev": 0.66, "unpaired_electrons": 1}], "unpaired_electrons_tried_in_either_method": [1], "starts": {"HSE06": 2, "r²SCAN": 16}, "largest_force_ev_per_angstrom": 0.018, "relaxed_positions_of_atoms_that_moved_over_0.15_angstrom": {"Al2": [4.57, 3.9, 8.86], "Al3": [6.16, 9.8, 0.51], "Al4": [5.27, 0.84, 8.18], "Al5": [2.15, 4.61, 6.53], "Al6": [9.03, 9.91, 7.42], "Al7": [10.62, 7.12, 1.44], "Al8": [6.86, 7.28, 6.49], "Al9": [5.59, 5.8, 3.2], "Al10": [0.95, 8.22, 6.32], "Al11": [1.77, 10.63, 7.74], "Al12": [3.4, 9.36, 9.43], "Al13": [1.36, 6.94, 9.06], "Al14": [2.33, 1.83, 5.34], "Al15": [7.6, 1.29, 6.81], "Al16": [9.82, 10.39, 2.46], "Al17": [8.78, 8.03, 3.96], "Al18": [3.03, 6.04, 3.81], "Al20": [4.14, 6.59, 8.03], "Al22": [0.21, 1.87, 0.4], "Al23": [8.11, 4.39, 5.19], "Al25": [1.64, 8.8, 3.78], "Al26": [1.16, 4.43, 2.18], "Al27": [8.07, 8.22, 9.37], "Al28": [10.03, 2.5, 3.23], "Al29": [7.99, 5.8, 1.94], "Al30": [0.25, 6.01, 4.43], "Al32": [7.53, 0.57, 2.2], "Al33": [0.34, 9.81, 10.46], "Al35": [4.78, 3.83, 5.55], "Al37": [2.82, 2.09, 9.92], "Al39": [5.31, 0.84, 4.8], "Al40": [5.59, 7.0, 0.26], "Al42": [6.74, 3.22, 3.17], "Al43": [0.42, 2.24, 7.75], "O45": [7.36, 8.09, 4.99], "O47": [0.91, 10.46, 3.67], "O49": [1.59, 1.25, 6.83], "O50": [0.61, 2.87, 1.71], "O51": [8.8, 2.36, 9.96], "O53": [5.7, 9.69, 2.16], "O54": [10.66, 4.27, 3.5], "O55": [5.75, 1.11, 6.5], "O56": [8.43, 3.01, 3.97], "O57": [7.86, 3.08, 6.59], "O58": [5.31, 9.89, 5.32], "O60": [2.82, 4.79, 2.48], "O61": [3.72, 3.36, 0.1], "O62": [8.67, 7.07, 10.53], "O63": [7.95, 10.68, 6.25], "O64": [0.61, 3.86, 7.06], "O68": [5.49, 4.25, 2.24], "O69": [1.16, 2.34, 9.35], "O70": [0.97, 7.77, -0.02], "O71": [5.05, 7.6, 6.85], "O72": [1.9, 5.81, 5.24], "O73": [5.63, 2.7, 4.49], "O75": [9.27, 1.02, 2.46], "O76": [6.33, 3.62, 9.3], "O78": [6.9, 2.17, 1.7], "O79": [3.48, 0.68, 4.68], "O80": [7.06, 0.78, 8.48], "O82": [9.43, 0.94, 7.71], "O83": [3.08, 3.32, 5.78], "O84": [8.44, 9.66, 3.42], "O85": [2.47, 8.61, 5.46], "O86": [6.43, 6.6, 1.76], "O87": [0.34, 5.56, 1.24], "O88": [1.8, 10.31, 9.49], "O89": [10.4, 7.9, 4.69], "O90": [1.53, 7.1, 3.09], "O91": [10.4, 8.86, 1.67], "O92": [3.63, 2.1, 2.62], "O93": [5.29, 4.06, 7.2], "O94": [10.04, 11.3, 10.9], "O95": [4.04, 2.04, 8.64], "O97": [0.47, 5.43, 9.21], "O98": [4.72, 10.59, 9.69], "O99": [2.41, 11.73, 1.26], "O100": [6.73, 0.49, 3.75], "O101": [5.14, 6.09, 9.36], "O102": [8.01, 8.19, 7.6], "O103": [0.62, 6.96, 7.43], "O104": [0.38, 9.69, 7.14], "O105": [7.25, 5.11, 3.64], "O106": [1.25, 1.85, 3.98], "O107": [9.08, 9.72, 9.26], "O108": [9.24, 6.7, 2.87], "O109": [9.51, 5.42, 5.59], "Mo110": [2.58, 0.62, 2.81]}}, {"charge": "+1", "unpaired_electrons": 2, "carriers": "on or beside the defect", "lowest_of_the_charges_tried_at_fermi_levels": "above 2.49 eV and below 2.76 eV", "formation_energy_in_r2scan_ev": 2.69, "correction_included_in_hse06_ev": 0.31, "bonds_of_the_added_Mo": "O at 1.91, O at 1.98, O at 1.99, O at 2.11, O at 2.13, O at 2.19 Å", "atoms_with_most_spin": [{"atom": "Mo110", "spin": 1.63}], "other_minima": [{"uncorrected_energy_over_this_in_hse06_ev": 0.19, "unpaired_electrons": 2}], "unpaired_electrons_tried_in_either_method": [0, 2], "starts": {"HSE06": 3, "r²SCAN": 21}, "largest_force_ev_per_angstrom": 0.021, "relaxed_positions_of_atoms_that_moved_over_0.15_angstrom": {"Al7": [10.21, 7.32, 1.22], "Al10": [0.88, 8.41, 6.33], "Al13": [1.23, 7.23, 9.11], "Al14": [2.29, 1.89, 5.43], "Al16": [10.01, 10.41, 2.88], "Al17": [8.7, 8.02, 3.97], "Al22": [0.19, 1.61, 0.64], "Al23": [8.14, 4.35, 5.2], "Al25": [1.58, 8.66, 3.74], "Al26": [1.05, 4.58, 2.16], "Al28": [10.05, 2.6, 3.22], "Al32": [7.61, 0.59, 2.17], "Al35": [4.84, 3.81, 5.63], "Al39": [5.34, 0.84, 4.84], "Al42": [6.73, 3.14, 3.2], "O45": [7.21, 8.06, 4.91], "O47": [0.97, 10.35, 4.21], "O50": [0.49, 2.99, 1.72], "O54": [10.53, 4.4, 3.48], "O56": [8.44, 2.95, 3.97], "O62": [8.75, 7.25, 10.28], "O66": [7.51, 10.76, 0.9], "O68": [5.36, 4.07, 2.36], "O70": [0.92, 8.1, 0.04], "O73": [5.64, 2.66, 4.53], "O75": [9.38, 0.99, 2.38], "O77": [2.88, 9.51, 2.81], "O78": [7.02, 2.2, 1.7], "O79": [3.53, 0.89, 4.63], "O83": [3.14, 3.31, 5.86], "O84": [8.5, 9.71, 3.58], "O86": [6.32, 6.39, 1.71], "O89": [10.3, 7.83, 4.74], "O91": [10.59, 8.91, 2.01], "O92": [3.36, 1.81, 1.64], "O94": [9.9, 11.13, 10.32], "O99": [1.16, 11.3, 1.82], "O100": [6.69, 0.47, 3.67], "O102": [7.73, 7.68, 7.56], "O103": [0.52, 7.18, 7.46], "O105": [7.23, 5.02, 3.6], "O106": [1.2, 1.97, 4.09], "O108": [9.0, 6.91, 2.66], "Mo110": [2.44, 0.51, 3.02]}}, {"charge": "0", "unpaired_electrons": 3, "carriers": "on or beside the defect", "lowest_of_the_charges_tried_at_fermi_levels": "above 2.76 eV and below 4.20 eV", "formation_energy_in_r2scan_ev": 4.81, "bonds_of_the_added_Mo": "O at 1.97, O at 2.09, O at 2.11, O at 2.17, O at 2.18, O at 2.25 Å", "atoms_with_most_spin": [{"atom": "Mo110", "spin": 2.45}, {"atom": "O79", "spin": 0.12, "from_the_added_atom_angstrom": 2.1, "bonds": "Al at 1.74, Al at 1.77, Mo at 2.09 Å"}], "other_minima": [{"uncorrected_energy_over_this_in_hse06_ev": 0.12, "unpaired_electrons": 3}], "unpaired_electrons_tried_in_either_method": [1, 3], "starts": {"HSE06": 3, "r²SCAN": 20}, "largest_force_ev_per_angstrom": 0.031, "relaxed_positions_of_atoms_that_moved_over_0.15_angstrom": {"Al7": [10.2, 7.32, 1.2], "Al10": [0.85, 8.44, 6.29], "Al13": [1.22, 7.25, 9.09], "Al14": [2.28, 1.84, 5.45], "Al16": [10.05, 10.43, 2.91], "Al17": [8.68, 8.03, 3.93], "Al22": [0.22, 1.6, 0.62], "Al23": [8.12, 4.35, 5.19], "Al25": [1.58, 8.68, 3.72], "Al26": [1.03, 4.58, 2.15], "Al28": [10.04, 2.59, 3.23], "Al32": [7.62, 0.57, 2.2], "Al39": [5.3, 0.82, 4.87], "Al42": [6.71, 3.1, 3.2], "O45": [7.2, 8.06, 4.89], "O47": [0.92, 10.27, 4.29], "O50": [0.48, 2.99, 1.72], "O56": [8.41, 2.96, 3.98], "O68": [5.36, 4.05, 2.36], "O70": [0.92, 8.12, 0.03], "O73": [5.61, 2.65, 4.54], "O75": [9.36, 1.0, 2.44], "O77": [2.85, 9.48, 2.74], "O78": [7.02, 2.18, 1.7], "O79": [3.52, 0.8, 4.79], "O82": [9.43, 1.19, 7.48], "O83": [3.12, 3.29, 5.87], "O84": [8.47, 9.73, 3.56], "O89": [10.25, 7.78, 4.75], "O91": [10.54, 8.9, 1.99], "O92": [3.39, 1.84, 1.57], "O94": [9.96, 11.15, 10.18], "O99": [1.05, 11.29, 1.84], "O100": [6.67, 0.48, 3.68], "O102": [7.72, 7.69, 7.54], "O103": [0.51, 7.2, 7.43], "O105": [7.21, 5.02, 3.61], "O106": [1.16, 1.98, 4.14], "O108": [8.96, 6.91, 2.62], "Mo110": [2.45, 0.52, 3.02]}}, {"charge": "−1", "unpaired_electrons": 4, "carriers": "on or beside the defect", "lowest_of_the_charges_tried_at_fermi_levels": "above 4.20 eV", "formation_energy_in_r2scan_ev": 8.14, "correction_included_in_hse06_ev": 0.07, "bonds_of_the_added_Mo": "O at 2.05, O at 2.05, O at 2.11, O at 2.30 Å", "atoms_with_most_spin": [{"atom": "Mo110", "spin": 3.25}, {"atom": "O92", "spin": 0.14, "from_the_added_atom_angstrom": 2.0, "bonds": "Al at 1.74, Al at 1.76, Mo at 2.05 Å"}, {"atom": "O77", "spin": 0.12, "from_the_added_atom_angstrom": 2.0, "bonds": "Al at 1.71, Al at 1.76, Mo at 2.05 Å"}], "other_minima": [{"uncorrected_energy_over_this_in_hse06_ev": 0.24, "unpaired_electrons": 4}, {"uncorrected_energy_over_this_in_hse06_ev": 0.51, "unpaired_electrons": 4}], "unpaired_electrons_tried_in_either_method": [0, 2, 4], "starts": {"HSE06": 3, "r²SCAN": 18}, "largest_force_ev_per_angstrom": 0.045, "relaxed_positions_of_atoms_that_moved_over_0.15_angstrom": {"Al14": [2.19, 1.72, 5.39], "Al16": [10.79, 11.24, 3.46], "Al19": [3.98, 3.67, 1.75], "Al25": [1.38, 8.57, 3.6], "Al31": [4.22, 8.32, 2.2], "Al32": [7.83, 0.36, 2.23], "Al33": [0.83, 10.15, 11.06], "Al37": [2.97, 2.57, 10.09], "O46": [6.47, 8.53, 10.13], "O53": [5.29, 9.71, 2.11], "O61": [3.77, 3.96, 0.01], "O70": [0.81, 8.2, -0.11], "O74": [4.34, 6.92, 3.19], "O75": [9.49, 1.06, 2.44], "O77": [2.8, 9.12, 2.73], "O78": [7.1, 1.99, 1.64], "O79": [3.38, 0.7, 4.69], "O81": [4.19, 7.94, 0.47], "O84": [8.16, 9.84, 3.47], "O91": [10.68, 8.81, 1.98], "O92": [3.63, 1.99, 1.44], "O99": [1.38, 11.4, 2.1], "O102": [7.61, 7.9, 7.51], "O106": [0.77, 1.85, 4.36], "Mo110": [3.56, 0.05, 2.09]}}]}